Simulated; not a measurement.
{"formula": "Sc2Ru3Sn", "space_group": "Cmmm", "property": "plasma frequency and Fermi velocity", "method": {"name": "r²SCAN", "program": "The DFT code and BoltzTraP2 26.3.1", "known_error": "In our tests on 28 metals, its plasma frequencies missed the measured ones by 13% in the median and were mostly too high, most of all in the magnets Fe and FeSn, at 1.7 and 2.6 times the measured."}, "notes": ["BoltzTraP2 interpolated the bands from 860 irreducible k-points. The sums over the Fermi surface are at 300 K, without spin–orbit coupling. The plasma frequency is Drude's, unscreened. All electrons are taken to have one mean free path λ, which isn't calculated. Correlations that make electrons heavier are left out."], "structure": {"cell": {"a": 4.457, "b": 13.52, "c": 3.238}, "sites": [["Sc", "4i", 0, 0.3346, 0], ["Ru", "2c", 0.5, 0, 0.5], ["Ru", "4j", 0, 0.1655, 0.5], ["Sn", "2a", 0, 0, 0]], "relaxed_in": "r²SCAN", "starting_structure": "a calculated one from the Alexandria database"}, "values": {"plasma_frequency_eV": 4.79, "rms_fermi_velocity_1e5_m_per_s": 4.95, "resistivity_times_mean_free_path_1e-16_ohm_m2": 11.7, "lowest_plasma_frequency_eV": 4.45, "highest_plasma_frequency_eV": 5.13, "resistivity_times_mean_free_path_along_best_axis_1e-16_ohm_m2": 9.97, "resistivity_times_mean_free_path_along_worst_axis_1e-16_ohm_m2": 14.0}, "ground_state": {"method": "r²SCAN", "program": "dft", "energy_above_hull_meV_per_atom": 21, "magnetic_order": "none"}, "notes_on_the_results": {"notes": ["The plasma frequency is 5.13 eV along c, 4.76 along a and 4.45 along b, with a root mean square of 4.79. On their own k-mesh, these sums have 0.58 states per eV and atom at the Fermi level.", "The resistivity times λ is 9.97 × 10⁻¹⁶ Ω m² along c, 11.8 along a and 14.0 along b, with a harmonic mean of 11.7.", "The remaining notes are on the crystal's structure and ground state.", "The crystal lies 21 meV per atom above another structure of this formula, one built by analogy with a form of PaSc₂Ru₃, in space group P-3m1."]}, "run_times": {"this_property": ["r²SCAN single point with band energies, 3 runs (6 atoms, 432 k-points): from 14 s (bands at 136 k-points) to 26 s (bands at 320 k-points) on 4 vCPUs (Intel Xeon), summing to 64 s.", "r²SCAN single point with band energies, 2 runs (6 atoms, 432 k-points): 5 s (bands at 342 k-points) and 10 s (bands at 860 k-points) on 16 vCPUs (AMD EPYC).", "BoltzTraP2, band interpolation and Boltzmann transport, 3 runs (6 atoms, 5 bands): from 6 s (136 irreducible k-points) to 11 s (860 irreducible k-points) on 4 vCPUs (AMD EPYC), summing to 25 s.", "Together these used 9.9 vCPU-minutes."]}}